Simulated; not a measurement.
{"conductor": "Al2Sc (C15)", "space_group": "Fd-3m (227)", "shape": "a free-standing (111) film with both faces ending in Al that, as cut, lies 1.64 Å above the next layer, of Sc", "atoms_in_the_bare_cut's_repeat": "Al15Sc6", "nominal_thickness_nm_at_r²SCAN's_lattice": 1.53, "series": ["The (111) films of Al2Sc (C15) with both faces ending in Al that, as cut, lies 1.64 Å above the next layer, of Sc"], "about": "The ballistic conductance counts the channels that are open along the current, with the atoms at rest. It's the most that this perfect periodic structure could pass, with ideal contacts, and isn't a resistivity: a real line conducts far less once it's longer than a mean free path, and roughness can scatter its surface's states most.", "method": "Plane-wave PAW DFT in VASP, in r²SCAN, PBEsol and RPBE, at 450 eV, with the datasets Al and Sc_sv, about 15 Å of vacuum and no dipole correction. The structure is r²SCAN's, and in PBEsol and RPBE it's scaled evenly to that method's own bulk volume, without being relaxed again. The self-consistent run, which gives the work function, has a Gaussian smearing of 0.06 eV, and k-points that span 60 Å or more. In its fixed potential we took the bands and their slopes at 247 k-points in r²SCAN, on a mesh that is 2 times as fine near the Fermi level. Our own script then continued each level linearly across its cell of that mesh, found the chemical potential at 300 K, and averaged the number of open channels over the electrons' energies. The bulk's values are calculated likewise, along the same direction. The nominal thickness is that of a layer that holds the conductor's atoms at the bulk's mean volume for an atom. The excess energy is at 0 K, over as much of the bulk crystal as its atoms make, with the rest as Al metal. That is a lower bound, as the conductor may form a richer compound before it can stand beside that element. 1 fΩ m² is 10⁻¹⁵ Ω m², and one quantum is 77.5 µS.", "structure_found_by": "It's a flat cut through the crystal. It keeps r²SCAN's bulk lattice along its plane, in the shortest repeat. PBEsol relaxed all its atoms, both as cut and from a shaken start with no symmetry. The shaken one ended no lower, to within 7 meV, so r²SCAN then relaxed the other. Longer repeats and other packings weren't searched, so it needn't be the lowest form, and a real film might reconstruct or break up. r²SCAN's relaxation has 0.1 eV of smearing, and k-points that span 40 Å or more. With those it also tried a start with parallel moments and one with mixed signs. No moment of 0.1 μB stayed that lowers the cell by 3 meV, so the final runs start with no spin.", "tests": "Our sums gave free electrons' exact conductance within 1% in one, two and three dimensions, but they can miscount at a node or a small gap, usually upwards, unless the mesh there is very fine. Several metals' bulk conductances are within about 1% of those that a second code, our DFT code, gave by another method, and CoSi's and CuAl2's within 3%. A finer mesh moved most tested bulks' by at most about 1%. In seven films, of Cu, Ru, Mo, NiAl, MoP, CoSi and NbAs, a cutoff of 600 eV, 5 Å more vacuum, denser k-points or a finer mesh for the bands moved r²SCAN's conductance by at most 1.1%, its excess energy by 0.4% and its work function by 0.03 eV (0.7%). ", "lab_check": "The conductance hasn't been checked against measurements. The work functions missed our check, on 24 clean faces of ten elements, in films of 1.5 nm or more, against Derry, Kern and Worth's recommended values (as arXiv:1902.07811 quotes them). On average r²SCAN's were 0.28 eV (5.9%) off, PBEsol's 0.20 eV (4.2%) and RPBE's 0.41 eV (8.7%), mostly too low, where our mark was 5%. Their changes between faces were 38 to 43% off, against a mark of 35%, though about 89% had the right sign.", "results": {"r²SCAN": {"ballistic_conductance_along": {"[10-1]": {"in_quanta_of_2e2_over_h_per_nm_of_width": 7.79, "per_area_of_the_cross_section_per_fOhm_m2": 0.395, "the_bulk's_per_fOhm_m2": 0.544, "over_the_bulk's": 0.726, "quanta_with_the_chemical_potential_shifted_by_eV": {"-0.2": 10.5, "-0.1": 8.98, "+0.1": 8.14, "+0.2": 6.93}, "conductivity_over_the_bulk's_if_all_states_had_one_lifetime": 0.623}, "[1-21]": {"in_quanta_of_2e2_over_h_per_nm_of_width": 7.76, "per_area_of_the_cross_section_per_fOhm_m2": 0.394, "the_bulk's_per_fOhm_m2": 0.547, "over_the_bulk's": 0.72, "quanta_with_the_chemical_potential_shifted_by_eV": {"-0.2": 10.3, "-0.1": 8.93, "+0.1": 7.97, "+0.2": 6.72}, "conductivity_over_the_bulk's_if_all_states_had_one_lifetime": 0.623}}, "density_of_states_at_the_chemical_potential_per_eV_and_atom_of_the_conductor": 0.44, "the_bulk's_density_of_states": 0.564, "work_function_eV": 4.35, "excess_energy_eV_per_atom": 0.144, "excess_energy_per_nominal_surface_J_m2": 0.98}, "PBEsol": {"lengths_scaled_by": 0.9965, "ballistic_conductance_along": {"[10-1]": {"in_quanta_of_2e2_over_h_per_nm_of_width": 7.97, "per_area_of_the_cross_section_per_fOhm_m2": 0.406, "the_bulk's_per_fOhm_m2": 0.545, "over_the_bulk's": 0.745, "quanta_with_the_chemical_potential_shifted_by_eV": {"-0.2": 10.7, "-0.1": 9.18, "+0.1": 8.21, "+0.2": 6.72}, "conductivity_over_the_bulk's_if_all_states_had_one_lifetime": 0.639}, "[1-21]": {"in_quanta_of_2e2_over_h_per_nm_of_width": 7.9, "per_area_of_the_cross_section_per_fOhm_m2": 0.402, "the_bulk's_per_fOhm_m2": 0.547, "over_the_bulk's": 0.735, "quanta_with_the_chemical_potential_shifted_by_eV": {"-0.2": 10.5, "-0.1": 9.09, "+0.1": 8.01, "+0.2": 6.54}, "conductivity_over_the_bulk's_if_all_states_had_one_lifetime": 0.639}}, "density_of_states_at_the_chemical_potential_per_eV_and_atom_of_the_conductor": 0.5, "the_bulk's_density_of_states": 0.627, "work_function_eV": 4.34, "excess_energy_eV_per_atom": 0.156, "excess_energy_per_nominal_surface_J_m2": 1.07}, "RPBE": {"lengths_scaled_by": 1.0119, "ballistic_conductance_along": {"[10-1]": {"in_quanta_of_2e2_over_h_per_nm_of_width": 7.86, "per_area_of_the_cross_section_per_fOhm_m2": 0.394, "the_bulk's_per_fOhm_m2": 0.533, "over_the_bulk's": 0.739, "quanta_with_the_chemical_potential_shifted_by_eV": {"-0.2": 10.8, "-0.1": 9.21, "+0.1": 8.12, "+0.2": 6.69}, "conductivity_over_the_bulk's_if_all_states_had_one_lifetime": 0.632}, "[1-21]": {"in_quanta_of_2e2_over_h_per_nm_of_width": 7.81, "per_area_of_the_cross_section_per_fOhm_m2": 0.391, "the_bulk's_per_fOhm_m2": 0.536, "over_the_bulk's": 0.731, "quanta_with_the_chemical_potential_shifted_by_eV": {"-0.2": 10.5, "-0.1": 9.11, "+0.1": 7.93, "+0.2": 6.5}, "conductivity_over_the_bulk's_if_all_states_had_one_lifetime": 0.632}}, "density_of_states_at_the_chemical_potential_per_eV_and_atom_of_the_conductor": 0.504, "the_bulk's_density_of_states": 0.631, "work_function_eV": 4.21, "excess_energy_eV_per_atom": 0.124, "excess_energy_per_nominal_surface_J_m2": 0.82}}, "agreement_on_the_conductance_per_area": {"[10-1]": {"range_across_methods_as_percent_of_their_mean": 3, "it_is": "below the bulk's in every method"}, "[1-21]": {"range_across_methods_as_percent_of_their_mean": 3, "it_is": "below the bulk's in every method"}}, "inside_the_film": {"about": "In r²SCAN. The shares of the conductance along [10-1] weigh each state by its projections on the atoms' spheres, which favour d orbitals.", "layers": 13, "spacings_of_the_top_layers_in_the_bulk_and_here_A": [[1.636, 1.452], [0.545, 0.691], [0.545, 0.612]], "percent_of_the_conductance_by_layer_from_the_top": [["Al3", 4.8], ["Sc", 13.2], ["Al", 1.0], ["Sc", 15.1], ["Al3", 3.5], ["Sc", 11.9], ["Al", 1.1], ["Sc", 11.9], ["Al3", 3.5], ["Sc", 15.1], ["Al", 1.0], ["Sc", 13.2], ["Al3", 4.8]]}, "structure_in_r²SCAN": {"repeat_A": [[5.3436, 0.0, 0.0], [2.6718, 4.6277, 0.0]], "currents'_directions": {"[10-1]": [1.0, 0.0, 0.0], "[1-21]": [0.0, -1.0, 0.0]}, "atoms_A": [["Al", 1.352, 0.781, 7.531], ["Al", 2.672, 3.066, 7.531], ["Al", -1.352, 0.781, 7.531], ["Sc", 0.0, 3.085, 8.983], ["Al", 2.672, 4.628, 9.674], ["Sc", 2.672, 1.543, 10.286], ["Al", 1.34, 3.859, 11.87], ["Al", 0.0, 1.538, 11.87], ["Al", 4.004, 3.859, 11.87], ["Sc", 2.672, 1.543, 13.488], ["Al", 0.0, 3.085, 14.05], ["Sc", 2.672, 4.628, 14.612], ["Al", 4.004, 2.311, 16.23], ["Al", 5.344, 4.632, 16.23], ["Al", 1.34, 2.311, 16.23], ["Sc", 2.672, 4.628, 17.814], ["Al", 2.672, 1.543, 18.426], ["Sc", 0.0, 3.085, 19.117], ["Al", 1.32, 0.762, 20.569], ["Al", 2.672, 3.104, 20.569], ["Al", -1.32, 0.762, 20.569]]}, "run_times": ["r²SCAN relaxation of a bulk crystal, in VASP, 4 runs (1 to 6 atoms): 12 to 64 s each on 16 vCPUs (AMD EPYC, Intel Xeon).", "r²SCAN bands of a bulk crystal, in VASP (6 atoms): 195 s on 32 vCPUs (AMD EPYC).", "PBEsol relaxation of a bulk crystal, in VASP, 4 runs (1 to 6 atoms): 6 to 39 s each on 16 vCPUs (AMD EPYC, Intel Xeon).", "PBEsol bands of a bulk crystal, in VASP (6 atoms): 81 s on 32 vCPUs (AMD EPYC).", "RPBE relaxation of a bulk crystal, in VASP, 4 runs (1 to 6 atoms): 6 to 61 s each on 16 vCPUs (AMD EPYC, Intel Xeon).", "RPBE bands of a bulk crystal, in VASP (6 atoms): 93 s on 32 vCPUs (AMD EPYC).", "PBEsol relaxation of a film, in VASP, 2 runs (21 atoms): 133 to 598 s each on 32 vCPUs (AMD EPYC, Intel Xeon).", "r²SCAN relaxation of a film, in VASP (21 atoms): 392 s on 32 vCPUs (AMD EPYC).", "r²SCAN single point of a film, in VASP, 2 runs (21 atoms): 370 to 573 s each on 32 vCPUs (AMD EPYC, Intel Xeon).", "r²SCAN bands of a film, in VASP (21 atoms): 6,840 s on 32 vCPUs (AMD EPYC).", "r²SCAN single point of a bulk crystal, in VASP, 2 runs (1 to 6 atoms): 20 to 245 s each on 16 vCPUs (AMD EPYC, Intel Xeon).", "PBEsol bands of a film, in VASP (21 atoms): 2,057 s on 32 vCPUs (Intel Xeon).", "PBEsol single point of a bulk crystal, in VASP, 2 runs (1 to 6 atoms): 5 to 55 s each on 16 vCPUs (AMD EPYC, Intel Xeon).", "RPBE bands of a film, in VASP (21 atoms): 1,922 s on 32 vCPUs (Intel Xeon).", "RPBE single point of a bulk crystal, in VASP, 2 runs (1 to 6 atoms): 37 to 92 s each on 16 vCPUs (AMD EPYC)."]}